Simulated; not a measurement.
{"formula": "C4H5O4NS", "space_group": "P-1", "property": "band gap under pressure", "method": {"name": "r²SCAN+rVV10, from cells of slightly less and more volume with the shape and atoms relaxed, at 0 K", "program": "dft", "known_error": "In our tests of r²SCAN on nine mostly stiff crystals without moments, the gap's dE/d ln V was on average 1.0 eV from the measured one and its dE/dP 7 meV per GPa, though a soft crystal's error per GPa can be many times that."}, "notes": ["Its molecules, chains or layers are only weakly bound to one another, so the modulus, and any slope per GPa, is rough.", "The remaining notes are on the crystal's structure and ground state.", "In a crystal of molecules, the gap in r²SCAN+rVV10 was typically 35 to 45% narrower than by G₀W₀ in our tests."], "values": {"gap_slope_with_pressure_meV_per_GPa": -146, "gap_slope_with_log_volume_eV": 1.93, "least_direct_gap_slope_with_log_volume_eV": 1.5, "hydrostatic_bulk_modulus_GPa": 13.3}, "structure": {"cell": {"a": 6.135, "b": 7.371, "c": 7.602, "alpha": 61.88, "beta": 74.1, "gamma": 77.75}, "sites": [["C", "2i", 0.1378, 0.2514, 0.2685], ["C", "2i", 0.2183, 0.4475, 0.1167], ["C", "2i", 0.2676, 0.5863, 0.1644], ["C", "2i", 0.3187, 0.8005, 0.0256], ["H", "2i", 0.0744, 0.0635, 0.5858], ["H", "2i", 0.1872, 0.9077, 0.0666], ["H", "2i", 0.2184, 0.4902, 0.9598], ["H", "2i", 0.3247, 0.8319, 0.8697], ["H", "2i", 0.4803, 0.8254, 0.0413], ["O", "2i", 0.0515, 0.1405, 0.2304], ["O", "2i", 0.2414, 0.2822, 0.7165], ["O", "2i", 0.2674, 0.5387, 0.3635], ["O", "2i", 0.4467, 0.7608, 0.5509], ["N", "2i", 0.149, 0.1957, 0.4671], ["S", "2i", 0.3207, 0.2994, 0.5155]], "relaxed_in": "r²SCAN+rVV10", "starting_structure": "a measured one from the Crystallography Open Database"}, "ground_state": {"method": "r²SCAN+rVV10", "program": "dft", "energy_above_hull_meV_per_atom": 266, "band_gap_eV": 3.89, "magnetic_order": "none"}, "notes_on_the_results": {"notes": ["With 2% less and more volume (steps of 0.02 in ln V), and the shape and atoms relaxed, the pressure changes by +0.29 and −0.24 GPa, which is a bulk modulus of 13.3 GPa. Each 1% of volume changes a by 0.31%, b by 0.27% and c by 0.41%, and the angles too.", "The r²SCAN+rVV10 gap changes by −39 meV when squeezed and by +38 meV when stretched, so dE/d ln V is 1.93 eV and dE/dP is −145.8 meV per GPa.", "The least direct gap changes by −30 meV when squeezed and by +29 meV when stretched, so its dE/d ln V is 1.50 eV and its dE/dP is −112.9 meV per GPa.", "The remaining notes are on the crystal's structure and ground state.", "Its volume ends 6% smaller than in the measured structure from which it began. The calculation leaves out thermal and zero-point expansion."]}, "run_times": {"this_property": ["r²SCAN+rVV10 relaxation in a fixed cell, 11 runs (30 atoms, 140 k-points): from 10 s (1 step) to 69 s (9 steps) on 16 vCPUs, summing to 6.0 min.", "r²SCAN+rVV10 single point with band energies, 3 runs (30 atoms, 36 k-points): from 6 s (bands at 38 k-points) to 10 s (bands at 84 k-points) on 16 vCPUs, summing to 24 s.", "Together these used 1.7 vCPU-hours."]}}